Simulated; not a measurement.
{"formula": "Ga2O3", "space_group": "R-3c", "property": "thermal expansion", "method": {"name": "the quasi-harmonic approximation to first order (Grüneisen's relation), by finite displacements in r²SCAN", "program": "The DFT code for the forces and stresses, with our own scripts for the phonons and their sums", "known_error": "In our test of r²SCAN on 31 insulators without moments, mostly simple and all bonded in three dimensions, the mean coefficient near 300 K was typically 9% from the measured one, and nine in ten were within 20%, while the seven whose axes were compared, all uniaxial, were typically 1 × 10⁻⁶/K off along an axis and 4 at worst, which a crystal that expands more may exceed."}, "notes": ["The phonons are frozen waves at one special wavevector, in a supercell of 20 atoms, with the crystal pulled and pushed by up to 0.8%.", "The modes and the stiffness are kept as at 0 K, so above 300 K a real crystal's coefficient usually rises further than these do.", "The full quasi-harmonic approximation, which lets the crystal soften as it swells, tends to overshoot in insulators. Here it takes each frequency as a straight line in the strain, which raised its value by 1 to 8% in our test on seven cubic crystals.", "In our test, a finer set of wavevectors typically moved the Grüneisen parameter of a group of modes by under 0.1, but by up to 0.4, and its mean frequency by up to 6%.", "Left out are defects, melting and other changes of phase, and any anharmonicity beyond the modes' shift with strain.", "A mean coefficient is over the directions, and at one temperature unless a range is named. The bulk moduli are Reuss's bound. Those at 0 and 300 K are the static lattice's at those temperatures' volumes, so they have only the softening that comes from swelling. The modes are grouped by frequency, and their Grüneisen parameters are weighted by heat capacity. Those, the thermal pressures and any compliances are at the volume of 0 K with zero-point motion, and the mean coefficient is the thermal pressure over three times the modulus there.", "The remaining notes are on the crystal's structure and ground state.", "The measured crystal that matches it was made under high pressure, and may be only metastable at normal pressure.", "A real form can lie above another if it is made at high pressure or temperature. DFT can also misrank two forms, as r²SCAN puts rutile above anatase, and hcp Co above bcc.", "The gap in r²SCAN is typically 20 to 30% too narrow, by our tests."], "caution": "The crystal's structure or ground state is in some doubt; see the notes after the results.", "values": {"mean_linear_expansion_at_300_K_1e-6_per_K": 7.0, "expansion_by_axis_at_300_K_1e-6_per_K": {"a": 6.3, "b": 6.3, "c": 8.6}, "thermal_pressure_by_axis_at_300_K_MPa_per_K": {"a": 4.8, "b": 4.8, "c": 4.8}, "compliances_at_0_K_per_TPa": {"S11 + S12": 2.05, "S13": -0.73, "S33": 3.23}, "mean_linear_expansion_by_temperature_1e-6_per_K": {"100 K": 2.3, "200 K": 5.3, "300 K": 7.0, "400 K": 7.9, "500 K": 8.4, "700 K": 8.9, "1000 K": 9.2, "1300 K": 9.3}, "mean_linear_expansion_from_300_to_1000_K_1e-6_per_K": 8.6, "fully_quasi_harmonic_expansion_at_300_K_1e-6_per_K": 7.2, "mean_gruneisen_parameter_at_300_K": 1.51, "mean_frequency_by_third_of_the_modes_cm-1": {"lowest": 193, "middle": 363, "highest": 592}, "gruneisen_parameter_by_third_of_the_modes": {"lowest": 1.5, "middle": 1.4, "highest": 1.6}, "part_of_mean_expansion_by_third_of_the_modes_1e-6_per_K": {"lowest": 2.9, "middle": 2.3, "highest": 1.8}, "thermal_pressure_at_300_K_MPa_per_K": 4.8, "zero_point_swelling_percent_of_volume": 0.78, "volume_at_300_K_Å3_per_atom": 9.75, "density_at_300_K_g_per_cm3": 6.39, "static_bulk_modulus_GPa": 234, "bulk_modulus_at_0_K_GPa": 227, "bulk_modulus_at_300_K_GPa": 224, "heat_capacity_at_constant_pressure_at_300_K_J_per_K_mol_atoms": 18.8, "specific_heat_at_300_K_J_per_g_K": 0.501}, "measured": ["Measured: bulk modulus 220 GPa (powder, synchrotron X-ray diffraction in a diamond-anvil cell).", "Measured: density 6.44 g/cm³ (alpha).", "Measured: density 6.4762 g/cm³ (α (corundum), 297 K, X-ray density).", "Measured: density 6.4762 g/cm³ (α (corundum type), 297 K, X-ray density).", "Measured on Ga2O3 (C2/m): heat capacity 18.4 J/(K·mol of atoms) (298 K).", "Measured on Ga2O3 (C2/m): heat capacity 92.15 J/(mol K), or 18.43 J/(K·mol of atoms) (298.15 K).", "Measured on Ga2O3 (C2/m): heat capacity 91.8 J/(mol K) (298 K).", "Measured: linear thermal expansion coefficient 11 10⁻⁶/K (α (corundum), powder, along c).", "Measured: linear thermal expansion coefficient 9.347 10⁻⁶/K (along c, 273 K, constant).", "Measured on Ga2O3 (C2/m): volume 10.44 Å³/atom (273 K, diffraction)."], "structure": {"cell": {"a": 4.984, "c": 13.443}, "sites": [["Ga", "12c", 0, 0, 0.1446], ["O", "18e", 0.3036, 0, 0.25]], "relaxed_in": "r²SCAN", "starting_structure": "a measured one from the Crystallography Open Database"}, "ground_state": {"method": "r²SCAN", "program": "dft", "energy_above_hull_meV_per_atom": 18, "magnetic_order": "none"}, "notes_on_the_results": {"notes": ["The wavevectors were chosen by the learned potentials PET-OMAD and PET-MAD, which give 7.5 and 7.6 × 10⁻⁶/K for the mean coefficient, on structures that the potentials relaxed and DFT didn't. In our tests such a set typically missed a denser one's mean coefficient by 1%, and one time in ten by 4%, and an axis by three times as much.", "No mode at these wavevectors has a negative Grüneisen parameter.", "In DFT the crystal passes our test of stability at the wavevectors that give these numbers, near the volume that zero-point motion gives it. It is stable throughout the zone in the learned potentials PET-OMAD, PET-MAD and PET-OMat, on structures that the potentials relaxed and DFT didn't.", "A separate calculation of its harmonic spectrum, by frozen waves, found no imaginary mode at its own wavevectors.", "The remaining notes are on the crystal's structure and ground state.", "The crystal lies 18 meV per atom above another structure of this formula, a measured one (COD 2004987) in space group C2/m."]}, "run_times": {"this_property": ["The learned potential PET-OMAD, relaxation, and quasi-harmonic phonons in supercells (10-atom unit cell): 57 s on 4 vCPUs (AMD EPYC).", "The learned potential PET-MAD, relaxation, and quasi-harmonic phonons in supercells (10-atom unit cell): 69 s on 4 vCPUs (AMD EPYC).", "The learned potential PET-OMat, relaxation, and quasi-harmonic phonons in supercells (10-atom unit cell): 51 s on 4 vCPUs (Intel Xeon).", "r²SCAN single point, 46 runs: from 3 s (10 atoms, 245 k-points) to 43 s (20 atoms, 60 k-points) on 4 vCPUs, summing to 17 min.", "Together these used 80 vCPU-minutes."]}}